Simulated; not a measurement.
{"material": "amorphous SiO₂/largely crystalline HfO₂ with an oxide layer of 50% Mo and 50% Y", "family": "dipole layers between amorphous silica and largely crystalline hafnia", "design": {"dopant": "Y", "codopant": "Mo", "share": 50}, "added_cations_1e14_per_cm2": {"Mo": 3.63, "Y": 3.63}, "method": "Learned potentials made this structure. NEP89 quenched the two films, and PET-MAD relaxed them, and then, with every mass set to 25 u, melted the middle of the stack at 5000 K, held it at 3200 K for 4.5 ps, cooled it to 1400 K in 9 ps and then to 100 K, and relaxed it. r²SCAN at 500 eV (PAW, Γ point, dipole correction) then relaxed it for up to 12 steps, towards 0.12 eV/Å. Atoms tagged 0 stayed where the potentials put them, and those tagged 2 moved as one body. The undoped stacks' and crystalline oxides' values were calculated beforehand in the DFT code, with the same PAW files. A threshold shift is the vacuum step of a blank, which is the same stack with a layer of HfO₂, less this stack's.", "check_against_measurements": "This method missed its check: for six elements, differences between mean shifts were 0.32 V off, where 0.25 was allowed and predicting no change gives 0.44. That supports a large change's direction, and not its size. The other quantities are unchecked. No measured shift was compared for Mo. Measured with Y alone, in other stacks: −0.14 V for 0.1 nm of its oxide, and −0.22 V for 0.7 nm (Zheng et al., IEEE Transactions on Electron Devices, 2022).", "limits": "There is no silicon channel, gate metal or fixed charge, and the layer was put at the interface by hand. The potentials have no explicit long-range electrostatics. PET-MAD's energies favour large dipoles more than r²SCAN's do, so it probably exaggerates differences between layers. The slab's free faces can set its gap. The melt's height is fixed by an assumed volume for each oxide, which the added thickness mostly repeats.", "note": "This is one small glass. Its step scatters from glass to glass by 0.6 to 1.2 V, depending on the layer, so only the mean of many is a prediction. A state's shares are as the DFT code divides it among the atoms, and another division would give other shares.", "zero_of_the_shifts": "The blank only adds HfO₂ to HfO₂, which should shift nothing, yet its vacuum step lies 0.26 ± 0.05 V from that of the stack with no layer, for an unknown cause. So the zero of these shifts is unsure by about that much, and those from the blank were mostly more negative than the measured ones. This layer's mean shift is negative from the blank and positive from the stack with no layer, so the calculation doesn't show which way it moves a threshold.", "threshold_shift_of_all_cells_V": {"mean": -0.226, "standard_error": 0.074, "cells": 128, "mean_from_the_stack_with_no_layer": 0.039}, "r2SCAN": {"vacuum_step_hafnia_less_silica_eV": -2.622, "slab_gap_eV": 1.513, "highest_filled_state_shares": {"O": 0.95, "Si": 0.03, "Hf": 0.01, "Y": 0.01, "Mo": 0.0}, "lowest_empty_state_shares": {"O": 0.36, "Si": 0.0, "Hf": 0.03, "Y": 0.01, "Mo": 0.6}, "threshold_shift_V": 1.27, "largest_force_left_eV_per_angstrom": 0.163, "dopants": {"Mo": {"effective_coordination_number": 4.49, "oxygen_bond_angstrom": 1.828, "share_of_its_oxygens_on_Si": 0.05, "share_of_its_oxygens_on_Hf": 0.7}, "Y": {"effective_coordination_number": 4.39, "oxygen_bond_angstrom": 2.2, "share_of_its_oxygens_on_Si": 0.18, "share_of_its_oxygens_on_Hf": 0.65}}, "Si_O_Si_bridges": 44, "oxygens_on_one_Si": 8, "O_O_bonds": 0}, "structure_from_the_learned_potentials": {"cell_angstrom": [10.5, 10.5, 30.0], "elements": "O O O O Si O O Si O Si O Si O O O O O Si Si O O Si Si Si O Si O O O Si O O O Si Si O O O Si O Si O O Si O Si O O Si O O O O O Si O O O O O O Si O Si Si O O O Si O O Si O O Hf O O O O O Hf O Hf Hf O O O Hf Hf O Hf Hf O O Hf Hf O O O O O O O O O Hf O O Hf Hf O O O O O O O Hf O O O Hf Hf Hf O Hf Hf O O O Hf O O O Hf O O O Hf O Hf O Hf O O O Y Mo O Y O Mo O O O O Mo O O O O O O Y O Mo O Y O O", "tags": "11101010110011101010101001111111010100000111000000000001100111001111000111221212221211212222211111112212122121221211212111211122221221122111212211111111111111111111111111", "positions_angstrom": [[3.295, 4.874, 9.179], [7.9, 8.233, 9.854], [9.728, 2.457, 12.098], [5.884, 2.443, 5.559], [0.443, 3.605, 12.027], [0.564, 1.267, 5.474], [6.876, 2.03, 12.02], [8.22, 1.629, 8.359], [8.998, 5.922, 9.097], [3.916, 5.46, 10.575], [4.979, 0.571, 7.325], [3.121, 4.092, 7.742], [6.71, 9.97, 11.529], [0.59, 9.168, 9.746], [8.303, 8.13, 12.555], [8.508, 2.124, 5.32], [9.371, 10.184, 11.203], [9.2, 8.319, 5.936], [1.502, 8.065, 9.041], [8.0, 7.351, 5.33], [5.576, 1.0, 9.839], [5.835, 0.018, 8.578], [8.105, 9.09, 11.278], [1.862, 1.843, 8.836], [3.276, 1.653, 5.69], [4.412, 7.823, 9.096], [8.398, 1.985, 9.88], [4.707, 4.398, 11.429], [0.322, 4.306, 10.518], [2.687, 6.932, 13.028], [7.952, 4.233, 11.331], [1.07, 6.523, 9.237], [7.012, 6.582, 7.607], [10.338, 5.801, 10.027], [3.934, 6.487, 6.229], [2.994, 8.39, 9.606], [9.583, 1.3, 7.556], [5.411, 6.386, 5.535], [4.66, 1.943, 6.509], [0.157, 7.94, 5.287], [6.974, 6.236, 6.006], [1.687, 0.219, 11.652], [3.024, 1.881, 9.947], [8.323, 2.703, 11.299], [1.915, 0.639, 7.745], [9.534, 1.0, 5.952], [1.792, 3.168, 7.874], [2.84, 7.321, 5.37], [8.152, 7.243, 8.568], [7.395, 0.229, 8.171], [2.162, 9.77, 5.484], [4.149, 7.168, 7.671], [7.429, 4.682, 5.688], [3.195, 5.057, 6.454], [1.643, 8.293, 5.867], [4.286, 1.099, 12.07], [4.916, 6.703, 10.141], [9.048, 9.944, 5.685], [7.467, 2.858, 7.601], [3.167, 6.141, 14.405], [10.105, 6.73, 11.286], [5.834, 0.851, 11.428], [4.41, 3.12, 7.598], [1.981, 0.748, 6.099], [2.736, 1.5, 11.52], [0.548, 1.372, 9.73], [5.478, 9.004, 8.902], [1.897, 2.775, 12.166], [7.337, 3.072, 5.993], [9.196, 7.953, 7.539], [1.437, 8.235, 7.464], [0.383, 0.0, 10.63], [4.218, 8.399, 21.129], [9.777, 6.391, 18.458], [2.169, 0.556, 24.285], [0.416, 6.955, 24.709], [3.966, 0.467, 20.67], [2.172, 9.803, 22.701], [0.252, 6.042, 20.798], [5.67, 9.81, 22.697], [9.168, 0.558, 24.283], [5.669, 7.283, 22.898], [9.061, 9.916, 20.611], [5.669, 0.56, 24.282], [7.618, 3.34, 21.107], [9.388, 8.746, 19.001], [5.669, 2.033, 22.892], [0.291, 2.231, 19.283], [7.42, 8.397, 23.181], [7.42, 4.515, 24.654], [5.669, 5.81, 24.286], [0.421, 3.143, 23.183], [3.92, 4.514, 24.658], [7.415, 0.622, 20.761], [9.482, 6.572, 13.104], [2.011, 3.6, 17.019], [0.622, 4.668, 16.143], [9.742, 6.727, 15.215], [0.377, 3.449, 21.017], [1.958, 6.598, 19.106], [0.419, 4.513, 24.654], [9.17, 7.278, 22.888], [6.878, 5.951, 16.772], [7.422, 6.957, 24.708], [8.982, 0.908, 18.738], [7.42, 3.147, 23.18], [2.169, 7.276, 22.895], [0.378, 8.6, 21.063], [3.918, 8.395, 23.185], [8.988, 4.798, 20.565], [7.42, 9.765, 24.656], [0.418, 9.762, 24.652], [1.534, 3.932, 18.873], [2.169, 2.026, 22.893], [3.967, 5.654, 20.529], [8.999, 3.461, 19.007], [3.917, 6.956, 24.713], [7.32, 2.222, 19.521], [9.17, 2.029, 22.893], [7.385, 8.597, 21.116], [5.57, 3.224, 19.286], [1.981, 10.191, 20.609], [3.919, 3.146, 23.183], [1.249, 6.501, 15.434], [7.52, 9.549, 17.001], [2.123, 4.901, 20.565], [2.169, 5.806, 24.286], [5.669, 4.561, 22.699], [3.919, 1.706, 24.709], [3.921, 9.764, 24.658], [4.962, 5.73, 15.835], [7.418, 1.707, 24.707], [9.167, 9.806, 22.698], [5.712, 10.135, 14.108], [5.694, 9.803, 20.504], [9.17, 4.556, 22.697], [0.419, 1.704, 24.712], [10.137, 10.194, 16.115], [5.526, 6.737, 20.717], [7.406, 5.992, 20.107], [9.169, 5.809, 24.28], [3.307, 10.205, 15.492], [0.42, 8.392, 23.18], [2.172, 4.555, 22.702], [3.621, 8.33, 13.075], [0.188, 4.715, 13.168], [7.629, 7.461, 18.185], [8.72, 0.323, 16.935], [5.793, 8.099, 19.202], [1.679, 10.09, 16.989], [2.822, 6.175, 11.619], [0.433, 7.401, 19.417], [5.608, 4.328, 14.785], [3.44, 4.987, 16.828], [1.616, 8.012, 16.524], [3.454, 3.098, 20.742], [4.41, 9.168, 14.547], [1.574, 9.099, 18.985], [7.983, 5.382, 13.803], [8.107, 1.767, 16.211], [3.642, 2.274, 17.704], [5.056, 7.837, 15.542], [5.683, 0.81, 18.998], [8.62, 4.958, 15.731], [0.792, 1.927, 17.274], [4.155, 2.026, 19.386], [1.158, 7.298, 13.499], [6.322, 4.234, 12.73], [2.141, 1.228, 19.326], [0.171, 0.687, 20.705]]}, "structure_after_r2SCAN": {"cell_angstrom": [10.5, 10.5, 30.0], "elements": "O O O O Si O O Si O Si O Si O O O O O Si Si O O Si Si Si O Si O O O Si O O O Si Si O O O Si O Si O O Si O Si O O Si O O O O O Si O O O O O O Si O Si Si O O O Si O O Si O O Hf O O O O O Hf O Hf Hf O O O Hf Hf O Hf Hf O O Hf Hf O O O O O O O O O Hf O O Hf Hf O O O O O O O Hf O O O Hf Hf Hf O Hf Hf O O O Hf O O O Hf O O O Hf O Hf O Hf O O O Y Mo O Y O Mo O O O O Mo O O O O O O Y O Mo O Y O O", "tags": "11101010110011101010101001111111010100000111000000000001100111001111000111221212221211212222211111112212122121221211212111211122221221122111212211111111111111111111111111", "positions_angstrom": [[3.213, 4.921, 9.136], [7.916, 8.232, 9.892], [9.68, 2.522, 12.152], [5.884, 2.443, 5.559], [0.48, 3.567, 12.077], [0.564, 1.267, 5.474], [6.862, 2.061, 11.996], [8.22, 1.629, 8.359], [8.985, 5.922, 9.12], [3.791, 5.483, 10.536], [4.979, 0.571, 7.325], [3.121, 4.092, 7.742], [6.7, 9.998, 11.557], [0.549, 9.183, 9.736], [8.311, 8.284, 12.641], [8.508, 2.124, 5.32], [9.378, 10.221, 11.22], [9.2, 8.319, 5.936], [1.472, 8.082, 9.04], [8.0, 7.351, 5.33], [5.582, 1.015, 9.832], [5.835, 0.018, 8.578], [8.104, 9.146, 11.283], [1.862, 1.843, 8.836], [3.276, 1.653, 5.69], [4.387, 7.832, 9.095], [8.432, 1.921, 9.891], [4.503, 4.363, 11.386], [0.338, 4.312, 10.603], [2.536, 6.774, 13.01], [7.908, 4.213, 11.158], [0.996, 6.574, 9.344], [7.012, 6.582, 7.607], [10.287, 5.786, 10.092], [3.934, 6.487, 6.229], [2.967, 8.407, 9.598], [9.583, 1.3, 7.556], [5.411, 6.386, 5.535], [4.66, 1.943, 6.509], [0.157, 7.94, 5.287], [6.974, 6.236, 6.006], [1.695, 0.187, 11.637], [3.027, 1.867, 9.946], [8.311, 2.697, 11.27], [1.915, 0.639, 7.745], [9.534, 1.0, 5.952], [1.792, 3.168, 7.874], [2.84, 7.321, 5.37], [8.152, 7.243, 8.568], [7.395, 0.229, 8.171], [2.162, 9.77, 5.484], [4.149, 7.168, 7.671], [7.429, 4.682, 5.688], [3.195, 5.057, 6.454], [1.643, 8.293, 5.867], [4.292, 1.08, 12.07], [4.849, 6.7, 10.162], [9.048, 9.944, 5.685], [7.467, 2.858, 7.601], [3.096, 5.728, 14.159], [9.952, 6.58, 11.425], [5.827, 0.87, 11.417], [4.41, 3.12, 7.598], [1.981, 0.748, 6.099], [2.752, 1.464, 11.509], [0.551, 1.396, 9.747], [5.47, 9.006, 8.933], [1.905, 2.709, 12.188], [7.337, 3.072, 5.993], [9.196, 7.953, 7.539], [1.437, 8.235, 7.464], [0.381, 0.012, 10.617], [3.63, 7.755, 21.147], [9.073, 5.502, 18.83], [1.617, -0.081, 24.289], [-0.136, 6.318, 24.713], [3.436, -0.2, 20.705], [1.62, 9.166, 22.704], [-0.22, 5.396, 20.989], [5.118, 9.173, 22.701], [8.616, -0.08, 24.287], [5.117, 6.646, 22.902], [8.52, 9.247, 20.597], [5.117, -0.077, 24.285], [7.099, 2.671, 21.114], [8.916, 7.98, 19.012], [5.117, 1.396, 22.895], [-0.244, 1.512, 19.257], [6.868, 7.76, 23.185], [6.868, 3.878, 24.658], [5.117, 5.172, 24.29], [-0.131, 2.506, 23.187], [3.368, 3.877, 24.661], [6.868, -0.056, 20.77], [9.383, 6.728, 13.233], [1.394, 2.832, 16.96], [0.026, 3.94, 16.096], [9.663, 6.28, 15.291], [-0.179, 2.791, 20.998], [1.298, 5.836, 19.045], [-0.133, 3.876, 24.658], [8.618, 6.641, 22.892], [6.441, 5.337, 16.79], [6.87, 6.32, 24.712], [8.443, 0.141, 18.775], [6.868, 2.51, 23.184], [1.617, 6.638, 22.899], [-0.155, 7.928, 21.09], [3.366, 7.758, 23.189], [8.473, 4.128, 20.526], [6.868, 9.128, 24.66], [-0.134, 9.125, 24.655], [0.995, 3.247, 18.832], [1.617, 1.389, 22.897], [3.356, 5.008, 20.506], [8.449, 2.717, 19.018], [3.365, 6.318, 24.717], [6.777, 1.55, 19.536], [8.618, 1.392, 22.897], [6.863, 7.935, 21.102], [5.049, 2.557, 19.357], [1.478, 9.498, 20.584], [3.367, 2.509, 23.186], [1.117, 5.515, 15.189], [7.003, 8.708, 17.133], [1.553, 4.183, 20.551], [1.617, 5.169, 24.29], [5.117, 3.924, 22.703], [3.367, 1.069, 24.713], [3.369, 9.127, 24.662], [4.552, 5.145, 15.667], [6.866, 1.07, 24.71], [8.615, 9.169, 22.702], [5.549, 9.749, 14.413], [5.144, 9.132, 20.493], [8.618, 3.918, 22.701], [-0.133, 1.067, 24.716], [9.666, 9.258, 16.213], [4.932, 6.038, 20.767], [6.772, 5.271, 20.224], [8.617, 5.172, 24.284], [3.088, 9.572, 15.778], [-0.132, 7.755, 23.184], [1.62, 3.918, 22.706], [3.493, 8.135, 13.177], [0.389, 4.582, 13.342], [7.064, 6.692, 18.339], [8.24, -0.552, 16.999], [5.202, 7.396, 19.255], [1.258, 8.897, 16.842], [2.658, 6.192, 11.522], [-0.147, 6.666, 19.558], [5.606, 4.068, 14.564], [2.788, 4.186, 16.226], [1.655, 6.954, 16.413], [2.926, 2.447, 20.808], [4.272, 8.715, 14.754], [1.043, 8.346, 18.99], [7.881, 5.434, 13.631], [7.625, 0.792, 16.166], [3.117, 1.719, 17.776], [4.887, 7.227, 15.536], [5.11, 0.131, 19.0], [8.263, 4.686, 15.557], [0.216, 1.224, 17.293], [3.615, 1.374, 19.433], [1.057, 7.108, 13.596], [6.259, 4.345, 12.479], [1.635, 0.598, 19.403], [-0.353, -0.023, 20.702]]}, "run_times": ["melt and quench of 2 cells with the learned potential PET-MAD, 64 runs (170 atoms): 2,051 to 5,493 s each on 4 vCPUs (AMD EPYC, Intel Xeon).", "r²SCAN relaxation, 128 runs (170 atoms): 131 to 1,350 s each on 16 vCPUs (AMD EPYC, Intel Xeon).", "HSE06 single point, 4 runs (170 atoms): 487 to 845 s each on 16 vCPUs (AMD EPYC, Intel Xeon)."]}